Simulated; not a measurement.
{"formula": "Nb3Co8Zn", "space_group": "R3m", "property": "Bader charges", "method": {"name": "r²SCAN, with Bader's analysis of the density", "program": "our DFT code", "known_error": "In our tests on over 100 crystals, our DFT code's and VASP's mean charges of an element differed by 0.01 e in the median, and by about 0.3 e at most, in perchlorates, where our DFT code's match a calculation with all the electrons."}, "notes": ["Sites are numbered by element in the order of the structure's list, and are given only where an element's atoms differ by 0.05 e or more.", "A Bader charge is not an oxidation state: in a salt it's usually smaller, and in an alloy it also counts how the atoms share the space.", "Our own script averages the atoms' charges, and gives any maximum of the density on a bond between two like atoms of a non-metal or metalloid to those atoms.", "Electrons between the atoms, as in an electride, count as an atom's unless the density has a maximum there.", "The remaining notes are on the crystal's structure and ground state.", "r²SCAN puts the magnetic metals Cr, Fe and Co too low in energy beside many of their compounds, so one that has been made can seem unstable, most of all where that element is among its competing phases.", "r²SCAN can give a metal moments that are too large, or that the real one lacks, and can choose the wrong order."], "structure": {"cell": {"a": 4.757, "c": 23.328}, "sites": [["Nb", "3a", 0, 0, 0], ["Nb", "3a", 0, 0, 0.1251], ["Nb", "3a", 0, 0, 0.5026], ["Co", "3a", 0, 0, 0.3137], ["Co", "3a", 0, 0, 0.8136], ["Co", "9b", 0.1673, 0.8327, 0.3958], ["Co", "9b", 0.1658, 0.8342, 0.8976], ["Zn", "3a", 0, 0, 0.6271]], "relaxed_in": "r²SCAN", "starting_structure": "a calculated one from the Alexandria database"}, "values": {"mean_charges_e": {"Nb": 0.98, "Co": -0.38, "Zn": 0.11}, "charges_of_unlike_sites_e": {"Nb1": 1.08, "Nb2": 0.93, "Nb3": 0.95, "Co1": -0.36, "Co2": -0.44, "Co3": -0.4, "Co4": -0.35}, "mean_basin_volumes_Å3": {"Nb": 14.1, "Co": 12.2, "Zn": 12.8}}, "ground_state": {"method": "r²SCAN", "program": "our DFT code", "energy_above_hull_meV_per_atom": 53, "magnetic_order": "ferromagnetic"}, "run_times": {"this_property": ["Our DFT code, r²SCAN single point with Bader charges (12 atoms, 784 k-points, spin-polarised): 81 s on 16 vCPUs (Intel Xeon)."]}}